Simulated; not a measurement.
{"formula": "BaSnF4", "space_group": "P4/nmm", "property": "electronic permittivity and Born charges", "method": {"name": "HSE06 perturbation theory, with the ions held, on the structure from r²SCAN+rVV10", "program": "dft", "known_error": "In our tests of HSE06 on 19 crystals without moments, the electronic permittivity was typically 2% from the measured one, and at worst 35% too low."}, "notes": ["The indices and the reflectance, at normal incidence, hold well below the gap and above the vibrations, and the polarisability is by Clausius and Mossotti's relation. A single permittivity is a mean over directions, and the single index and the reflectance follow from the mean electronic permittivity. The principal indices are listed lowest first, and the birefringence is their spread.", "Tensors have x along a and y in the plane of a and b, and a Born tensor is that of the atom at its site's listed position, with a row for each direction of the field. An element's sites are numbered in the structure's order.", "The structure's stability wasn't tested in HSE06.", "The values leave out spin–orbit coupling.", "The remaining notes are on the crystal's structure and ground state.", "The gap of a halide in r²SCAN+rVV10 is typically 25 to 35% too narrow, by our tests."], "values": {"electronic_permittivity": 3.0, "refractive_index": 1.73, "principal_refractive_indices": [1.664, 1.765, 1.765], "birefringence": 0.101, "reflectance_below_the_gap": 0.072, "electronic_polarisability_Å3_per_formula_unit": 9.59, "electronic_permittivity_tensor": [[3.12, 0, 0], [0, 3.12, 0], [0, 0, 2.77]], "born_charges_e": [{"site": "Ba", "mean": 2.78, "tensor": [[2.71, 0, 0], [0, 2.71, 0], [0, 0, 2.92]]}, {"site": "Sn", "mean": 3.13, "tensor": [[3.4, 0, 0], [0, 3.4, 0], [0, 0, 2.58]]}, {"site": "F1", "mean": -1.4, "tensor": [[-1.34, 0, 0], [0, -1.34, 0], [0, 0, -1.52]]}, {"site": "F2", "mean": -1.32, "tensor": [[-1.05, 0, 0], [0, -1.05, 0], [0, 0, -1.86]]}, {"site": "F3", "mean": -1.59, "tensor": [[-0.74, 0, 0], [0, -2.97, 0], [0, 0, -1.06]]}]}, "structure": {"origin_choice": 2, "cell": {"a": 4.307, "c": 10.823}, "sites": [["Ba", "2c", 0.25, 0.25, 0.1367], ["Sn", "2c", 0.25, 0.25, 0.6199], ["F", "2a", 0.75, 0.25, 0], ["F", "2c", 0.25, 0.25, 0.8116], ["F", "4f", 0.75, 0.25, 0.3186]], "relaxed_in": "r²SCAN+rVV10", "starting_structure": "a calculated one from the Materials Project"}, "ground_state": {"method": "r²SCAN+rVV10", "program": "dft", "energy_above_hull_meV_per_atom": 0, "magnetic_order": "none"}, "run_times": {"this_property": ["HSE06 single point (12 atoms, 16 k-points): 28 s on 16 vCPUs (Intel Xeon).", "HSE06 DFPT permittivity and Born charges with their ground state, 2 runs (12 atoms): 1.7 min (16 k-points) and 5.8 min (64 k-points) on 16 vCPUs (AMD EPYC).", "Together these used 2.1 vCPU-hours."]}}